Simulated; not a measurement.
{"formula": "CsRbLi4Sb2", "space_group": "Pmm2", "property": "band gap", "method": {"name": "HSE06, without phonons or spin–orbit coupling, but for the values that name the coupling", "program": "dft", "known_error": "In our tests on 150 semiconductors to which it gave 1 to 4 eV, HSE06 missed the measured gap by 0.3 eV on average, and was up to about 1 eV too narrow in ionic ones."}, "notes": ["The change that spin–orbit coupling makes to the gap is from HSE06 made self-consistent with it.", "In our tests on 16 gaps under 4 eV, HSE06 with the coupling was 0.2 eV narrower than measured on average, and it can be 1 eV narrower in an ionic crystal."], "structure": {"cell": {"a": 4.785, "b": 7.405, "c": 6.848}, "sites": [["Cs", "1a", 0, 0, 0], ["Rb", "1d", 0.5, 0.5, 0.2075], ["Li", "2g", 0, 0.1892, 0.5175], ["Li", "2h", 0.5, 0.3119, 0.6888], ["Sb", "1b", 0, 0.5, 0.751], ["Sb", "1c", 0.5, 0, 0.4593]], "relaxed_in": "r²SCAN+rVV10", "starting_structure": "a calculated one from the Open Quantum Materials Database"}, "values": {"band_gap_eV": 1.37, "gap_type": "direct", "valence_top_at": "Γ", "conduction_bottom_at": "Γ", "least_direct_gap_eV": 1.37, "band_gap_with_spin_orbit_eV": 1.31, "least_direct_gap_with_spin_orbit_eV": 1.31}, "ground_state": {"method": "r²SCAN+rVV10", "program": "dft", "energy_above_hull_meV_per_atom": 3, "band_gap_eV": 1.16, "band_gap_with_spin_orbit_eV": 1.11, "magnetic_order": "none"}, "run_times": {"this_property": ["HSE06 single point with band energies (8 atoms, 64 k-points, bands at 3 k-points): 27 s on 16 vCPUs (Intel Xeon).", "HSE06 single point (8 atoms, 16 k-points): 7 s on 16 vCPUs (Intel Xeon).", "HSE06+SOC single point (8 atoms, 16 k-points): 64 s on 16 vCPUs (Intel Xeon).", "Together these used 26 vCPU-minutes."]}}